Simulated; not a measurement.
{"formula": "ScPO4", "space_group": "I4_1/amd", "property": "the electronic and static permittivities, Born charges and optical vibrations at Γ", "method": {"name": "the dielectric response, starting from the crystal as relaxed in BLYP", "program": "our DFT code", "run_in": "BLYP", "as_run": ["Our DFT code calculated the response to a field and the vibrations at Γ by perturbation theory in BLYP, for the relaxed crystal."], "by_quantity": ["birefringence: BLYP, of the electrons alone, at long wavelengths; in size", "refractive index: BLYP, of the electrons alone, at long wavelengths"], "in_general": "Perturbation theory gives the electronic permittivity and, except in most magnets, the Born charges. Where it can't take the ground state's functional, another stands in. Harmonic vibrations give the ions' part. Against measurements, r²SCAN's electronic permittivity was typically 5% off (HSE06's 2%), at worst 31% high or 66% low, and the top frequency 3%. Across 120 crystals, r²SCAN's static permittivity was typically 4% off below 20, and 21% above. Our DFT code gives the electrons' response and force constants. A repeat uses VASP. Our own scripts take slopes where runs give only forces or Berry phases, impose symmetry and sum rules, find the modes, and apply Gonze and Lee's formulas."}, "notes": ["Our DFT code calculated the response to a field and the vibrations at Γ by perturbation theory in BLYP, for the relaxed crystal."], "values": {"electronic_permittivity": 3.77, "static_permittivity": 13.1, "refractive_index": 1.941, "birefringence": 0.161, "lowest_optical_vibration_at_Γ_in_cm⁻¹": 135, "highest_vibration_at_Γ_without_the_longitudinal_shift_in_cm⁻¹": 1008, "highest_vibration_at_Γ_with_the_longitudinal_shift_in_cm⁻¹": 1128}, "structure": {"origin_choice": 2, "cell": {"a": 6.721, "c": 5.867}, "sites": [["Sc", "4a", 0, 0.75, 0.125], ["P", "4b", 0, 0.25, 0.375], ["O", "16h", 0, 0.0717, 0.2057]], "relaxed_in": "BLYP", "starting_structure": "a measured one from the Crystallography Open Database"}, "notes_on_the_results": {"notes": ["Electronic permittivity ε∞, with the ions held: 3.56 in the plane of a and b and 4.19 along c, with a mean of 3.77. Well below the gap and above the vibrations, the mean gives a refractive index of 1.941, and the birefringence is 0.161, with the higher index for a field along c.", "Born charges in e, as means over directions: Sc +4.03, P +3.91 (principal values +3.43, +3.43 and +4.87), O −1.98 (principal values −3.02, −1.90 and −1.04).", "Static permittivity, with the ions free and the cell held: 12.3 in the plane of a and b and 14.7 along c, with a mean of 13.1. Of the 9.31 that the ions add to the mean, 4.93 comes from the vibration at 234 cm⁻¹ (kinetic energy 68% Sc and 24% O) and 3.11 from that at 300 cm⁻¹ (60% Sc and 40% O). The polar vibrations' mean frequency, weighted by what each adds and taken over inverse squares, is 271 cm⁻¹.", "Optical vibrations at Γ, without the longitudinal shift, run from 135 to 1008 cm⁻¹, and number 33. The lowest one's kinetic energy is 100% O, and the highest one's 62% O and 38% P. With the field that a long polar wave brings, the highest frequency in any direction is 1128 cm⁻¹, and that vibration's kinetic energy is 52% O and 47% P."]}, "run_times": {"this_calculation": ["Our DFT code, BLYP DFPT Γ-point phonons, permittivity and Born charges with their ground state (12 atoms, 4×4×4 k-mesh, further k-points of its own for the field's response): 15 s on 4 vCPUs (AMD EPYC)."]}}